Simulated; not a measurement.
{"formula": "YFe4P12", "space_group": "Im-3", "property": "Mössbauer parameters", "of": {"nucleus": "57Fe"}, "method": {"name": "r²SCAN", "program": "dft", "known_error": "In our tests its isomer shifts missed 37 measured ones by 0.07 mm/s on average, and its splittings were typically a quarter off, but far more in FeSi, FeP and FeSe and where d orbitals are nearly degenerate."}, "notes": ["The parameters are for atoms at rest. Velocities are for the γ ray of 14.41 keV. The splitting has the sign of eQVzz, for the excited level's tabulated quadrupole moment Q of +160 mb (Stone, IAEA, INDC(NDS)-0833, 2021).", "The isomer shift is against α-iron, at room temperature, from the density at the nucleus by a straight line that is fitted to the measured shifts of 37 sites.", "The remaining notes are on the crystal's structure and ground state.", "r²SCAN puts the magnetic metals Cr, Fe and Co too low in energy beside many of their compounds, so one that has been made can seem unstable, most of all where that element is among its competing phases."], "values": {"sites": {"Fe": {"isomer_shift_mm_per_s": 0.0, "quadrupole_splitting_mm_per_s": 0.62, "Vzz_1e21_V_per_m2": 3.73, "asymmetry": 0, "Vzz_axis": "along ⟨111⟩"}}}, "structure": {"cell": {"a": 7.757}, "sites": [["Y", "2a", 0, 0, 0], ["Fe", "8c", 0.25, 0.25, 0.25], ["P", "24g", 0, 0.1499, 0.3521]], "relaxed_in": "r²SCAN", "starting_structure": "a calculated one from the Materials Cloud three-dimensional crystals database, as copied in the data set Massive Atomic Diversity"}, "ground_state": {"method": "r²SCAN", "program": "dft", "energy_above_hull_meV_per_atom": 31, "magnetic_order": "none"}, "notes_on_the_results": {"notes": ["By Löwdin's projections, Fe's d orbitals hold 7.12 electrons, and dxy + dx²−y² − (dxz + dyz)/2 − dz² is −0.01, with z along the axis of Vzz. These counts move charge from anions to cations, so they compare only between sites with like neighbours, and to about 0.03 electron. A positive imbalance makes Vzz more positive, but uneven p orbitals, which aren't counted, often outweigh it."]}, "run_times": {"this_property": ["r²SCAN single point with electric field gradients (17 atoms, 864 k-points): 9 s on 16 vCPUs (AMD EPYC).", "r²SCAN single point with electric field gradients (17 atoms, 8×8×8 k-mesh): 16 s on 4 vCPUs (AMD EPYC).", "r²SCAN single point (17 atoms, 8×8×8 k-mesh): 29 s on 4 vCPUs (AMD EPYC).", "Together these used 5.4 vCPU-minutes."]}}